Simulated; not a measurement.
{"formula": "WMoS4", "space_group": "Amm2", "property": "spin–orbit splittings at the band edges", "method": {"name": "r²SCAN with spin–orbit coupling", "program": "dft", "known_error": "In our tests on 11 semiconductors with no atom heavier than tellurium, r²SCAN's split-off energies were typically 5% under the measured ones (in Carrier and Wei, arXiv:cond-mat/0403409), while its gaps are usually too narrow, and its spin splittings have had only one test against measurement (Sakano et al., arXiv:1205.3005)."}, "notes": ["The bands, and so the gap, were made self-consistent with spin–orbit coupling, with no atom moved.", "Coordinates of k are in the reciprocal axes of the conventional cell.", "The remaining notes are on the crystal's structure and ground state.", "The gap in r²SCAN+rVV10 is typically 20 to 30% too narrow, by our tests."], "caution": "The crystal's structure or ground state is in some doubt; see the notes after the results.", "values": {"r²SCAN_gap_without_the_coupling_eV": 1.12, "r²SCAN_gap_with_the_coupling_eV": 1.07, "valence_top_at": "zone-boundary point k = (0, 1, 0)", "conduction_bottom_at": "near k = (0.35, 0, 0)", "valence_spin_splitting_meV": 0, "valence_spin_splitting_coefficient_α_eV_Å": "under 0.05", "conduction_spin_splitting_meV": 56}, "measured": ["Measured on MoWS4 (alloy, P63/mmc): band gap 1.4 eV (photoluminescence at ambient conditions)."], "structure": {"cell": {"a": 3.179, "b": 12.642, "c": 5.488}, "sites": [["W", "2a", 0, 0, 0], ["Mo", "2b", 0.5, 0, 0.4978], ["S", "4d", 0, 0.1233, 0.3319], ["S", "4e", 0.5, 0.1231, 0.8329]], "relaxed_in": "r²SCAN+rVV10", "starting_structure": "a calculated one from the Open Quantum Materials Database"}, "ground_state": {"method": "r²SCAN+rVV10", "program": "dft", "energy_above_hull_meV_per_atom": 3, "magnetic_order": "none"}, "notes_on_the_results": {"notes": ["Without the coupling, neither edge is a threefold level that lies clear of the other bands, so no split-off energy is given.", "Spins at the valence edge: the band's two branches lie within 1 meV of each other. Near the zone-boundary point k = (0, 1, 0) they have no splitting that is linear in k, or one with a coefficient under 0.05 eV Å.", "Spins at the conduction edge: the band's two branches lie 56 meV apart, with their spins along [0 1 0]. The edge is a valley away from the k-points at which time reversal makes them meet, so it has no linear coefficient. Of such points the band comes nearest to the edge at the zone-boundary point k = (0.5, 0, 0), 344 meV higher, near which its branches part by 2αk, with α of 0.66 eV Å along [1 0 0], 0.07 along [0 1 0], and next to nothing at right angles to both.", "The remaining notes are on the crystal's structure and ground state.", "The crystal's relaxation moved far from the starting structure."]}, "run_times": {"this_property": ["r²SCAN single point, 2 runs (6 atoms): 4 s (105 k-points) and 7 s (324 k-points) on 4 vCPUs (AMD EPYC).", "r²SCAN single point with band energies, 3 runs (6 atoms, 105 k-points): from 5 s (bands at 39 k-points) to 9 s (bands at 109 k-points) on 4 vCPUs (AMD EPYC), summing to 22 s.", "r²SCAN+SOC single point with band energies (6 atoms, 105 k-points, with a search for the band edges over many further k-points): 12 s on 16 vCPUs (AMD EPYC).", "Together these used 5.4 vCPU-minutes."]}}